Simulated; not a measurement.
{"property": "binding of a point defect to a dislocation", "host": "SiC", "host_structure": "4H", "dislocation": "basal 90° Shockley partial", "burgers_vector": "1/3⟨1-100⟩, 1.78 Å long", "line": "⟨11-20⟩", "glide_plane": "(0001)", "core": "Si core", "form": "glide set, with the single-period reconstruction, which in r²SCAN lies 0.08 eV/Å above the lowest form found", "defect": "interstitial Al", "series": ["Interstitials at the basal 90° Shockley partial (Si core; single period) in 4H-SiC, by defect", "Interstitial Al at the dislocations of 4H-SiC, by dislocation"], "definition": "The defect's energy in the perfect crystal less that at its best place found at the core, each over the same cell without it, so that a positive value means attraction. The defect is defined by the atoms added and removed, and may take any shape. The main value has the Fermi level at the middle of each method's own gap, and on each side the charge that HSE06 makes stable there, among those found. The cores' own bands keep their filling.", "cell": "A periodic cell of 896 atoms, 12.3 Å long along the line, has two straight dislocations of opposite sign, joined by a ribbon of single Shockley stacking fault. Each lies 19 Å from the nearest other, and the cell was strained to cancel its mean stress, except along the line. The two cores are chemically unlike. One dislocation takes the defect.", "method": "Plane-wave PAW DFT in our DFT code, at 0 K, with no vibrations or spin–orbit coupling. Every run has a cutoff of 330 eV (the middle of its fade, and below the program's default for many elements) and Gaussian smearing of 0.01 eV. r²SCAN relaxed the structures, at its own lattice. The values in HSE06 and a dielectric-dependent r²SCAN hybrid (15.1% exact exchange, which is 1/ε∞ in r²SCAN) are single points on those. Each supercell's energy follows our DFT code's search for lower electronic states, magnetic ones included. The reference is a perfect supercell of 896 atoms with the same length along the line. Forces are under 0.02 eV/Å, at the k-point (¼, ¼, ¼). Charged cells have Kumagai and Oba's correction, with r²SCAN's static permittivity (a mean of 10.0), and the two cells are aligned by the potential at the atoms farthest from the cores. A charge counts only where our own test finds its carriers bound to the defect, and not spread through the cell or along a core. A carrier that only a hybrid's own relaxation would trap is missed.", "search": "At the core the learned potential PET-MAD made 96 relaxations, from unlike hollows and other places and from random leaps. At each charge of the main search another learned potential relaxed 76 starts. In 256 more in all, the interstitial had changed places with a near atom. DFT relaxed 38 structures: the lowest of those, and at other charges its own lowest and some with a bond opened. The perfect crystal was searched likewise, with 24 in DFT.", "known_errors": "This kind of calculation missed its small check against measurements. In Si, r²SCAN binds neutral O 44% and neutral B 90% more strongly than measured, and neutral Au 53% more weakly, though measurements average over sites. A weaker check of sites, mostly against images of nitride alloys, passed with 9 of 10: in eight cases in GaN, AlN and diamond (four from one experiment) r²SCAN puts the solute on the observed side of the core, as its size alone would, and in GaN it picks the dislocation that gathers more Al, but not the one that gathers more Mg. Binding energies in other hosts, and the charge levels, are unchecked. In 15 repeats, a cell with 1.8 times the atoms changed r²SCAN's binding by 0.025 eV (3%) on average, and by up to 0.08 eV (20%) for a charged dopant in GaAs. In 5, a longer line changed it by 0.016 eV (1%) on average. In 29 random cases, two searches from different seeds, one twice as wide and neither with exchanges of atoms, gave main values within 0.05 eV in 25. For a vacancy and an interstitial in SiC they differed by 0.6 and 0.7 eV (19 and 66%). In 6 cases the energy at some charge differed by over 0.1 eV, so the other charges and the levels are less sure. On 67 bindings in 14 semiconductors, r²SCAN in VASP differed by 0.024 eV (2%) on average, and at most by 0.18 eV (43%), for Cu in InP. That leaves out five in which VASP ended in another spin state, and those in which it gave no value. In 58 tests of r²SCAN, PBEsol and RPBE on small cells, these settings gave forces within 0.5% of those at 600 eV with the default cores.", "doubts": ["Some of these results are doubtful; see the notes after them."], "charge": {"at_the_core": 1, "in_the_perfect_crystal": 3}, "binding_energy_eV": {"r²SCAN": 2.05, "HSE06": 1.74, "dielectric-dependent r²SCAN hybrid": 1.91}, "agreement": "All find attraction. They span 0.31 eV, or 16% of their mean size.", "by_charge": {"+3": {"r²SCAN at the core": "4 C + 4 Si at 1.98–2.46 Å, 0.0 μB", "r²SCAN in the perfect crystal": "4 C at 1.89 Å, 0.0 μB", "binding_eV": {"r²SCAN": 0.95, "HSE06": 0.91}}, "+2": {"r²SCAN at the core": "4 C + 1 Si at 1.89–2.29 Å, 1.0 μB", "r²SCAN in the perfect crystal": "4 C + 3 Si at 1.89–2.35 Å, 1.0 μB", "binding_eV": {"r²SCAN": 1.83}}, "+1": {"r²SCAN at the core": "3 C at 1.86–2.10 Å, 0.0 μB", "r²SCAN in the perfect crystal": "4 C + 1 Si at 1.89–2.36 Å, 0.0 μB", "binding_eV": {"r²SCAN": 2.96, "HSE06": 2.95}}, "0": {"r²SCAN at the core": "4 C at 1.99–2.29 Å, 1.0 μB", "r²SCAN in the perfect crystal": "5 C + 1 Si at 1.84–2.29 Å, 1.0 μB, and metastable, as freeing carriers to a band gains 0.21 eV"}, "−1": {"r²SCAN at the core": "4 C at 1.99–2.27 Å, 0.0 μB", "r²SCAN in the perfect crystal": "leaves electrons in a band"}, "−2": {"r²SCAN at the core": "leaves electrons in a band", "r²SCAN in the perfect crystal": "not calculated"}, "−3": {"r²SCAN at the core": "leaves electrons in a band", "r²SCAN in the perfect crystal": "not calculated"}}, "charge_levels": {"about": "Transitions between the charges that count, in eV above the perfect crystal's valence edge, so with no shallow, hydrogen-like ones. HSE06 has only the charges that r²SCAN makes stable, or nearly so, in or near its gap, at the core or in the crystal. The core's are given only within the window in which the clean core stays neutral, as judged by the clean array's bands and by opening a bond to trap two carriers.", "r²SCAN": {"crystal's_gap": 2.61, "in_the_perfect_crystal": {"+3/+1": 1.76}, "window": [0.51, 2.07], "at_the_core": {"+3/+1": 0.76, "+1/0": 1.21, "0/−1": 1.53}, "binding_eV_with_the_Fermi_level_at_the_window's_ends": [0.95, 4.36]}, "HSE06": {"crystal's_gap": 3.14, "in_the_perfect_crystal": {"+3/+1": 2.18}, "window": [0.76, 2.61], "at_the_core": {"+3/+1": 1.15, "+1/0": 1.66, "0/−1": 1.89}, "binding_eV_with_the_Fermi_level_at_the_window's_ends": [0.91, 4.62]}}, "by_place": {"about": "r²SCAN's binding at each unlike place that it relaxed, with the charge +1 there and in the perfect crystal. ", "columns": ["x from the core's middle (Å)", "y", "the clean site's volume (% over the crystal's)", "nearest atoms", "binding (eV)"], "rows": [[-2.0, -2.1, 4.7, "3 C at 1.86–2.10 Å", 2.96], [1.6, -2.2, 6.8, "4 C + 1 Si at 1.88–2.28 Å", 2.87], [0.4, -4.4, 6.4, "4 C at 1.98–2.30 Å", 2.73], [-0.2, -0.7, 8.1, "2 C + 3 Si at 1.93–2.35 Å", 2.52], [1.2, 0.8, 3.0, "3 C at 1.89–1.97 Å", 2.26], [1.4, 0.8, 3.0, "3 C + 1 Si at 1.88–2.31 Å", 1.95], [-2.7, -0.7, 2.7, "4 C at 1.84–1.96 Å", 1.91], [-2.6, -0.5, 3.4, "4 C + 4 Si at 2.00–2.46 Å", 1.7]]}, "structures_in_r²SCAN": {"about": "Of the main states. Atoms are given in Å from the guest, with z along the line, and at the core y normal to (0001). The crystal's nearest neighbours are 1.89 Å apart. An interstitial's clean site is the six nearest atoms of the clean cell. A Löwdin charge depends on its basis, and suits only a comparison of the two places.", "clean_core": {"period_ang": 3.08, "in_6.16_ang_of_line": {"rings_of_3_4_5_or_7_atoms": {"5": 2, "7": 6}, "atoms_without_their_four_usual_neighbours": {"Si bonded to 3 C and 1 Si": 4}}, "shortest_and_longest_bonds_ang": {"Si–C": [1.84, 2.02], "Si–Si": [2.39, 2.39]}, "least_and_greatest_bond_angle_deg": [95, 134]}, "at_the_core": {"ang_from_the_core's_middle": 2.9, "side": "away from the extra half-plane (stretched)", "clean_site's_Voronoi_volume_percent_over_the_crystal's": 4.7, "electron's_potential_energy_at_the_clean_site_over_the_far_atoms'_eV": -0.24, "nearest_atoms": "3 C at 1.86–2.10 Å", "host_atoms_that_moved_over_0.3_bonds": 1, "Lowdin_charge_e": 0.88, "moment_added_to_the_cell_muB": 0.0, "charge_correction_eV": 0.07, "atoms": ["Al 0.00 0.00 0.00", "C -0.61 -0.52 1.68", "C -0.61 -0.52 -1.71", "C -0.03 2.10 0.10", "Si 1.72 1.54 -0.33", "C 2.49 -0.20 -0.12", "Si -0.42 -2.37 1.53", "Si -2.41 0.12 1.56", "Si -2.42 0.12 -1.61", "Si -0.42 -2.37 -1.63", "C 0.54 -2.91 -0.06", "Si 0.38 0.22 3.08", "Si 0.34 0.21 -3.13", "Si -1.83 2.66 0.01", "C -3.22 -0.51 -0.03", "Si 2.35 -2.27 -0.10", "Si 0.57 2.82 -1.65"]}, "in_the_perfect_crystal": {"nearest_atoms": "4 C at 1.89 Å", "host_atoms_that_moved_over_0.3_bonds": 0, "Lowdin_charge_e": 0.89, "moment_added_to_the_cell_muB": 0.0, "charge_correction_eV": 0.64, "atoms": ["Al 0.00 0.00 0.00", "C -0.89 0.63 -1.54", "C -0.89 0.63 1.54", "C 0.00 -1.89 0.00", "C 1.78 0.63 0.00", "Si 0.97 1.38 1.67", "Si 0.97 1.38 -1.67", "Si -0.97 -1.39 -1.67", "Si -0.97 -1.39 1.67", "Si -1.94 1.38 0.00", "Si 1.94 -1.39 0.00"]}}, "notes_on_the_results": {"doubts": ["With the guest taken out again, the dislocation relaxed up to 0.31 eV below the clean cell in r²SCAN. In every method such a fall is taken off the binding of each state whose core has changed in that way, which the main one's hasn't. A state that is only about halfway there is unsure by the whole fall, and a level includes any difference between its two charges' falls."]}, "run_times": ["r²SCAN relaxation of the host alone in the dipole's cell, with a search for lower electronic states, in our DFT code (896 atoms): 529 s on 32 vCPUs (AMD EPYC).", "a search of a defect's sites and shapes, with the learned potential PET-MAD, 2 runs (896 atoms): 542 to 576 s each on 16 vCPUs (AMD EPYC).", "r²SCAN relaxation of the defect in the dipole's cell, with a search for lower electronic states, in our DFT code, 38 runs (897 atoms): 33 to 106 s each on one H100.", "relaxations with a learned potential, and not DFT, 19 runs (897 atoms): 14 to 39 s each on one shared H100.", "r²SCAN relaxation of the host after the guest has left, in the dipole's cell, with a search for lower electronic states, in our DFT code, 10 runs (896 atoms): 33 to 280 s each on one H100.", "HSE06 single point of the defect in the dipole's cell, with a search for lower electronic states, in our DFT code, 4 runs (897 atoms): 61 to 79 s each on one H100.", "HSE06 single point of the host alone in the dipole's cell, with a search for lower electronic states, in our DFT code (896 atoms): 61 s on one H200.", "HSE06 single point of the host after the guest has left, in the dipole's cell, with a search for lower electronic states, in our DFT code (896 atoms): 60 s on one H100.", "r²SCAN relaxation of carriers that the clean core traps, in the dipole's cell, with a search for lower electronic states, in our DFT code, 2 runs (896 atoms): 951 to 1,239 s each on 32 vCPUs (AMD EPYC).", "HSE06 single point of carriers that the clean core traps, in the dipole's cell, with a search for lower electronic states, in our DFT code (896 atoms): 58 s on one H100.", "dielectric-dependent r²SCAN hybrid single point of the defect in the dipole's cell, with a search for lower electronic states, in our DFT code (897 atoms): 86 s on one H100.", "dielectric-dependent r²SCAN hybrid single point of the host alone in the dipole's cell, with a search for lower electronic states, in our DFT code (896 atoms): 83 s on one H100.", "r²SCAN relaxation of the host alone in the perfect supercell, with a search for lower electronic states, in our DFT code (896 atoms): 455 s on 32 vCPUs (AMD EPYC).", "r²SCAN relaxation of the defect in the perfect supercell, with a search for lower electronic states, in our DFT code, 24 runs (897 atoms): 32 to 160 s each on one H100.", "HSE06 single point of the defect in the perfect supercell, with a search for lower electronic states, in our DFT code, 3 runs (897 atoms): 63 to 69 s each on one H100.", "HSE06 single point of the host alone in the perfect supercell, with a search for lower electronic states, in our DFT code (896 atoms): 61 s on one H200.", "dielectric-dependent r²SCAN hybrid single point of the defect in the perfect supercell, with a search for lower electronic states, in our DFT code (897 atoms): 84 s on one H100.", "dielectric-dependent r²SCAN hybrid single point of the host alone in the perfect supercell, with a search for lower electronic states, in our DFT code (896 atoms): 88 s on one H100."]}